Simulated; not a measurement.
{"formula": "Mn3O4", "space_group": "I4_1/amd", "property": "the electronic and static permittivities, Born charges and optical vibrations at Γ", "method": {"name": "a repeat of the dielectric response, starting from the crystal as relaxed in r²SCAN+U (U = 1.7 eV on Mn)", "program": "VASP 6.6.1", "run_in": "PBEsol+U", "the_first_calculation_was_run_in": "PBEsol+U", "as_run": ["VASP calculated the response to a field by perturbation theory, and the vibrations at Γ from displacements in PBEsol+U, for the crystal as our DFT code relaxed it, in its magnetic order and averaged over that order's domains."], "by_quantity": ["birefringence: PBEsol+U, of the electrons alone, at long wavelengths, on the crystal relaxed again in that; in size", "electronic permittivity, static permittivity: PBEsol+U, on the crystal relaxed again in that", "refractive index: PBEsol+U, of the electrons alone, at long wavelengths, on the crystal relaxed again in that"], "the_first_calculation_in_general": "Perturbation theory gives the electronic permittivity and Born charges, without dispersion corrections. Where it can't take the ground state's functional, the crystal is relaxed in another. Harmonic vibrations give the ions' part. Against measurements, r²SCAN's electronic permittivity was typically 5% off (HSE06's 2%), at worst 31% high or 66% low, and the top frequency 3%. Across 120 crystals, r²SCAN's static permittivity was typically 4% off below 20, and 21% above. Our DFT code gives the electrons' response and force constants. A repeat uses VASP. Our own scripts take slopes where VASP gives only forces or Berry phases, impose symmetry and sum rules, find the modes, and apply Gonze and Lee's formulas.", "caveats": ["VASP's response to a field is on a fixed k-mesh, and unlike our DFT code's has no test of its own error."]}, "notes": ["VASP calculated the response to a field by perturbation theory, and the vibrations at Γ from displacements in PBEsol+U, for the crystal as our DFT code relaxed it, in its magnetic order and averaged over that order's domains.", "VASP's response to a field is on a fixed k-mesh, and unlike our DFT code's has no test of its own error."], "values": {"electronic_permittivity": 5.56, "static_permittivity": 11.6, "refractive_index": 2.358, "birefringence": 0.294, "lowest_optical_vibration_at_Γ_in_cm⁻¹": 123, "highest_vibration_at_Γ_without_the_longitudinal_shift_in_cm⁻¹": 631, "highest_vibration_at_Γ_with_the_longitudinal_shift_in_cm⁻¹": 676}, "structure": {"origin_choice": 2, "cell": {"a": 5.78, "c": 9.48}, "sites": [["Mn", "4a", 0, 0.75, 0.125], ["Mn", "8d", 0, 0, 0.5], ["O", "16h", 0, 0.0277, 0.258]], "relaxed_in": "r²SCAN+U (U = 1.7 eV on Mn)", "starting_structure": "a measured one from the Crystallography Open Database"}, "notes_on_the_results": {"notes": ["Electronic permittivity ε∞, with the ions held: 6.01 in the plane of a and b and 4.66 along c, with a mean of 5.56. Well below the gap and above the vibrations, the mean gives a refractive index of 2.358, and the birefringence is 0.294, with the lower index for a field along c.", "Born charges in e, as means over directions: Mn1 +2.31, Mn2 +2.90 (principal values +2.03, +2.21 and +4.46), O −2.03 (principal values −2.45, −2.00 and −1.63).", "Static permittivity, with the ions free and the cell held: 11.4 in the plane of a and b and 11.9 along c, with a mean of 11.6. Of the 6.03 that the ions add to the mean, 2.10 comes from the vibration at 490 cm⁻¹ (kinetic energy 66% O and 34% Mn), 2.03 from that at 281 cm⁻¹ (71% O and 29% Mn) and 0.52 from that at 236 cm⁻¹ (53% Mn and 47% O). The lowest vibration that adds 0.1 or more is at 123 cm⁻¹ (80% Mn and 20% O), and adds 0.16. The polar vibrations' mean frequency, weighted by what each adds and taken over inverse squares, is 291 cm⁻¹.", "Optical vibrations at Γ, without the longitudinal shift, run from 123 to 631 cm⁻¹, and number 39. The lowest one's kinetic energy is 80% Mn and 20% O, and the highest one's 100% O. With the field that a long polar wave brings, the highest frequency in any direction is 676 cm⁻¹, and that vibration's kinetic energy is 70% O and 30% Mn."]}, "run_times": {"this_calculation": ["VASP, PBEsol+U DFPT permittivity and Born charges with their ground state (14 atoms, 432 k-points, spin-polarised): 94 min on 16 vCPUs (AMD EPYC).", "VASP, PBEsol+U forces in one displaced cell for Γ phonons, 21 runs (14 atoms, 144 k-points, spin-polarised): 5.7 to 11 min each on 16 vCPUs, summing to 3.1 h.", "Together these used 74 vCPU-hours."]}}